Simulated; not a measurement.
{"formula": "C16H15NO3S", "space_group": "P-1", "property": "refractive index and optical absorption", "method": {"name": "r²SCAN+rVV10 by independent particles, moved to HSE06's gap, without excitons, local fields, phonons or spin–orbit coupling", "program": "dft", "known_error": "In our tests on three crystals of molecules or rare-gas atoms the refractive index was 6 to 9% too high, partly because their relaxed cells are denser than the measured ones."}, "notes": ["Local fields, which are strong in a molecule or a molecular ion, would lower the index most along its bonds, and can halve the birefringence, though they hardly changed a carbonate's.", "The onsets rest on HSE06's gap, which is too narrow in such crystals, and leave out excitons, which lower a real edge and so take back much of that error, or reverse it. In our two tests, that gap lay 0.3 and 0.4 eV above the measured edge of absorption.", "Coordinates of k are in the reciprocal axes of the conventional cell.", "The remaining notes are on the crystal's structure and ground state.", "In a crystal of molecules, the gap in r²SCAN+rVV10 was typically 35 to 45% narrower than by G₀W₀ in our tests."], "values": {"refractive_index_at_long_wavelengths": 1.8, "electronic_permittivity": 3.25, "refractive_index_at_589_nm": 1.86, "refractive_index_at_589_nm_by_polarisation": {"at 35° from c": 1.74, "at 11° from a": 1.88, "at 31° from b": 1.94}, "birefringence_at_long_wavelengths": 0.181, "birefringence_at_589_nm": 0.202, "abbe_number": 20, "onset_of_direct_absorption_at_1_per_μm_eV": 3.93, "onset_above_band_gap_eV": 0.05, "onset_of_direct_absorption_at_10_per_μm_eV": 4.5, "direct_absorption_at_589_nm_per_μm": 0, "efficiency_of_an_ideal_solar_cell_0.5_μm_thick_by_direct_absorption_percent": 0.1}, "structure": {"cell": {"a": 8.234, "b": 9.515, "c": 9.669, "alpha": 78.91, "beta": 65.04, "gamma": 78.07}, "sites": [["C", "2i", 0.0645, 0.2893, 0.0962], ["C", "2i", 0.0632, 0.4873, 0.2012], ["C", "2i", 0.1342, 0.1672, 0.019], ["C", "2i", 0.1127, 0.5251, 0.7624], ["C", "2i", 0.133, 0.5985, 0.243], ["C", "2i", 0.1768, 0.3729, 0.1122], ["C", "2i", 0.2293, 0.0573, 0.3702], ["C", "2i", 0.2513, 0.1072, 0.4863], ["C", "2i", 0.2207, 0.9116, 0.377], ["C", "2i", 0.2647, 1.0117, 0.6106], ["C", "2i", 0.2371, 0.8139, 0.4984], ["C", "2i", 0.2588, 0.8657, 0.614], ["C", "2i", 0.2785, 0.4292, 0.678], ["C", "2i", 0.3213, 0.1295, 0.9576], ["C", "2i", 0.3641, 0.3339, 0.0478], ["C", "2i", 0.4346, 0.2117, 0.9718], ["H", "2i", 0.0477, 0.1034, 0.0067], ["H", "2i", 0.0238, 0.6835, 0.2948], ["H", "2i", 0.2172, 0.1325, 0.2747], ["H", "2i", 0.2388, 0.3344, 0.6598], ["H", "2i", 0.199, 0.8738, 0.2883], ["H", "2i", 0.2581, 0.2211, 0.479], ["H", "2i", 0.2329, 0.6495, 0.1389], ["H", "2i", 0.3235, 0.4808, 0.3057], ["H", "2i", 0.2819, 0.0486, 0.7022], ["H", "2i", 0.23, 0.7007, 0.5016], ["H", "2i", 0.3797, 0.0337, 0.8987], ["H", "2i", 0.3597, 0.481, 0.5654], ["H", "2i", 0.3641, 0.3934, 0.7423], ["H", "2i", 0.453, 0.395, 0.0613], ["H", "2i", 0.4208, 0.8221, 0.0747], ["O", "2i", 0.2097, 0.5409, 0.3537], ["O", "2i", 0.2616, 0.8191, 0.8878], ["O", "2i", 0.4497, 0.6417, 0.7045], ["N", "2i", 0.1155, 0.6455, 0.8291], ["S", "2i", 0.2872, 0.7417, 0.7651]], "relaxed_in": "r²SCAN+rVV10", "starting_structure": "a measured one from the Crystallography Open Database"}, "ground_state": {"method": "r²SCAN+rVV10", "program": "dft", "energy_above_hull_meV_per_atom": 218, "magnetic_order": "none"}, "notes_on_the_results": {"notes": ["Every transition is moved up by 0.74 eV, which makes the least direct gap 3.93 eV, as in HSE06. The band gap in HSE06 is 3.88 eV, and without phonons nothing is absorbed between the two.", "The transition across r²SCAN+rVV10's least direct gap, at the zone-boundary point k = (0, 0.5, 0), is forbidden or nearly so: its Kane energy 2|p|²/m is under 0.01 eV. The first transition at that point whose mean Kane energy is 1 eV or more lies 0.65 eV higher.", "Some polarisation reaches 1 per μm at 3.93 eV, and at 4.60 eV all of them do, a spread of 0.66 eV. The first polarisation lies at 39° from a and the last at 37° from c, 76° apart.", "Up to 11 eV, the mean ε₂, smoothed by 0.1 eV, has peaks of 3.2 at 4.7 eV, 4.8 at 5.9 eV and 0.99 at 7.9 eV.", "The remaining notes are on the crystal's structure and ground state.", "Its volume ends 7% smaller than in the measured structure from which it began. The calculation leaves out thermal and zero-point expansion."]}, "run_times": {"this_property": ["HSE06 single point with band energies (72 atoms, 12 k-points, bands at 8 k-points): 35 s on 32 vCPUs (Intel Xeon).", "r²SCAN+rVV10 single point with independent-particle optics (72 atoms, 36 k-points, 275 bands, k·p interpolation between the k-points): 72 s on 16 vCPUs (Intel Xeon).", "r²SCAN+rVV10 single point with independent-particle optics (72 atoms, 36 k-points, 1 k-point for the optics, 99 empty bands): 28 s on 16 vCPUs (AMD EPYC).", "Together these used 45 vCPU-minutes."]}}